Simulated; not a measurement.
{"material": "amorphous La₀.₈Mg₀.₂O₁.₀₂N₀.₂₅ on GaN", "family": "amorphous insulators on GaN and silicon carbide", "design": {"channel": "GaN", "host": "La", "guest": "Mg", "share": 0.2, "nitrogen": 0.2}, "what": "one cell of amorphous La₀.₈Mg₀.₂O₁.₀₂N₀.₂₅", "formula": "La32Mg8N10O41", "method": "Quenched from the melt with the learned potential PET-MAD, which also gave the vibrations, and relaxed with its cell in r²SCAN (our DFT code). The gap with vibrations is from one snapshot, so its difference from the gap at rest is noisy. A gap is at Γ. It passes over one filled level for every 20 anions, and up to as many empty ones that are spread over fewer than ten atoms. The optical permittivity is from r²SCAN in VASP.", "check_against_measurements": {"summary": "Barriers for holes were compared with 18 photoemission values from three groups, mostly of simple oxides on GaN. A change of insulator within one group's values was 0.63 eV off, against 1.03 eV for predicting no change, but among the metal oxides alone it was hardly better than predicting no change. Barriers for electrons failed the same check (1.6 eV off, no better than no change), and oxynitrides, the interface's own dipole and the other properties are unchecked.", "properties": {"barrier for holes": {"bar": "missed, with an error in a change of 0.63 eV, where 0.5 was allowed and predicting no change gives 1.03", "least_change_taken_as_resolved": "0.65 eV"}}, "failed": {"barrier for electrons": "an error in a change of 1.63 eV, against a bar of 0.50 and 1.60 for predicting no change"}}, "known_limit": "Against 12 measured cases on GaN and SiC, ten of this method's conduction edges were within about 0.8 eV, as often high as low. MgO's was about 3 eV too low, and that of an oxide of Al and Ti 1.5 eV too high. So a change in the barrier for electrons between insulators was no better than predicting none.", "caveats": ["By our own rule, a cell is partly crystallised if its cations' strongest Bragg peak is over half a perfect crystal's. Glassy ones have 0.15 to 0.4 of it, and some lie between.", "The hybrid's gaps of these glasses can miss those of real films by about 2 eV either way. Silica's is 9.9 eV against a measured 8.9 (Afanas'ev and Stesmans, 2000), and MgO's barriers on GaN are 2.3 eV for holes and 0.1 for electrons, against a measured 1.2 and 2.8 (Supardan and colleagues, 2019)."], "quench_ps": 14.1, "partly_crystallised": false, "density_g_cm3": 5.42, "optical_permittivity_zz": 4.42, "gap_ev": {"r2scan": 2.164, "hse06": 2.902, "dielectric_dependent_pbe0": 3.461, "dielectric_dependent_pbe0_with_vibrations": 3.213}, "cations": {"La": {"anions_around": 5.844, "median_bond_angstrom": 2.481}, "Mg": {"anions_around": 4.25, "median_bond_angstrom": 2.037}}, "largest_force_left_ev_angstrom": 0.037, "structure_from_learned_potential": {"lattice_angstrom": [[11.826, 0.0, 0.0], [0.0, 11.826, 0.0], [0.0, 0.0, 11.826]], "sites_fractional": [["O", 0.7329, 0.1066, 0.0794], ["La", 0.7931, 0.9335, 0.1316], ["N", 0.9645, 0.7535, 0.8217], ["N", 0.6055, 0.0168, 0.6204], ["La", 0.1673, 0.1358, 0.1214], ["Mg", 0.3092, 0.8899, 0.9429], ["O", 0.2042, 0.7678, 0.9089], ["O", 0.6085, 0.1887, 0.3055], ["La", 0.0974, 0.8414, 0.2294], ["O", 0.6158, 0.5939, 0.0472], ["La", 0.7794, 0.6914, 0.8585], ["O", 0.3483, 0.5487, 0.7607], ["O", 0.1898, 0.3222, 0.0559], ["O", 0.3812, 0.3554, 0.4411], ["O", 0.3885, 0.1255, 0.1454], ["La", 0.2822, 0.4068, 0.8943], ["Mg", 0.5981, 0.7563, 0.0923], ["N", 0.6087, 0.7672, 0.761], ["O", 0.1285, 0.6252, 0.6203], ["N", 0.4584, 0.5717, 0.5078], ["O", 0.6848, 0.1748, 0.8556], ["La", 0.8137, 0.2281, 0.2302], ["La", 0.0022, 0.5569, 0.3193], ["O", 0.8475, 0.6102, 0.2113], ["La", 0.0336, 0.1931, 0.7391], ["O", 0.8998, 0.0502, 0.8284], ["La", 0.4507, 0.7388, 0.4073], ["O", 0.4372, 0.5856, 0.2421], ["N", 0.6303, 0.849, 0.2411], ["La", 0.5377, 0.4555, 0.3649], ["O", 0.2258, 0.9443, 0.081], ["La", 0.2884, 0.4787, 0.559], ["O", 0.5168, 0.3681, 0.9655], ["O", 0.3641, 0.8307, 0.5665], ["La", 0.5535, 0.2202, 0.0864], ["O", 0.3728, 0.9386, 0.7925], ["O", 0.9456, 0.1581, 0.5578], ["La", 0.7626, 0.7223, 0.3474], ["O", 0.7005, 0.5524, 0.4161], ["N", 0.1031, 0.4831, 0.8825], ["La", 0.0002, 0.4903, 0.7181], ["N", 0.9059, 0.3049, 0.8418], ["La", 0.2596, 0.7385, 0.7149], ["O", 0.7065, 0.8351, 0.9863], ["N", 0.4536, 0.8151, 0.0091], ["O", 0.9743, 0.8564, 0.0753], ["La", 0.4149, 0.9371, 0.1846], ["La", 0.9409, 0.9939, 0.4502], ["O", 0.2145, 0.2388, 0.2864], ["O", 0.3565, 0.5302, 0.0187], ["O", 0.0989, 0.0193, 0.3296], ["La", 0.2587, 0.4247, 0.2199], ["Mg", 0.4963, 0.4827, 0.0958], ["O", 0.9616, 0.1794, 0.0786], ["La", 0.9712, 0.7676, 0.6251], ["Mg", 0.6747, 0.8611, 0.6271], ["La", 0.0358, 0.9238, 0.8972], ["N", 0.127, 0.6043, 0.1741], ["La", 0.4957, 0.6223, 0.8712], ["O", 0.4561, 0.3564, 0.2016], ["Mg", 0.7631, 0.53, 0.0998], ["O", 0.3081, 0.0763, 0.587], ["N", 0.2896, 0.8158, 0.2925], ["La", 0.2434, 0.9453, 0.4637], ["La", 0.6429, 0.6007, 0.6037], ["Mg", 0.4402, 0.9756, 0.6303], ["O", 0.636, 0.7805, 0.4913], ["La", 0.5676, 0.9244, 0.8687], ["O", 0.954, 0.3507, 0.3106], ["La", 0.0476, 0.6495, 0.9812], ["La", 0.0838, 0.2773, 0.4338], ["Mg", 0.8363, 0.1516, 0.9469], ["O", 0.1596, 0.4562, 0.3946], ["La", 0.7618, 0.1102, 0.6887], ["O", 0.9649, 0.7813, 0.388], ["O", 0.8613, 0.5371, 0.9636], ["O", 0.8135, 0.0362, 0.3162], ["O", 0.8304, 0.9175, 0.5936], ["O", 0.1581, 0.0884, 0.8491], ["La", 0.9874, 0.3714, 0.0104], ["O", 0.1151, 0.349, 0.6282], ["O", 0.6451, 0.5249, 0.7882], ["O", 0.1353, 0.9017, 0.6553], ["La", 0.3109, 0.6883, 0.1236], ["La", 0.7053, 0.3741, 0.8876], ["La", 0.6289, 0.0023, 0.4027], ["O", 0.7421, 0.3609, 0.0983], ["Mg", 0.2426, 0.0205, 0.7275], ["O", 0.8434, 0.6179, 0.6544], ["O", 0.4343, 0.999, 0.3801], ["La", 0.4035, 0.1949, 0.3453]]}, "structure_after_r2scan": {"lattice_angstrom": [[11.76, -0.166, 0.38], [-0.166, 12.32, 0.149], [0.38, 0.149, 11.511]], "sites_fractional": [["O", 0.715, 0.1211, 0.0867], ["La", 0.7854, 0.9516, 0.1103], ["N", 0.9677, 0.7434, 0.8185], ["N", 0.6099, 0.0021, 0.6151], ["La", 0.1672, 0.1372, 0.1433], ["Mg", 0.3013, 0.8909, 0.9479], ["O", 0.1918, 0.7704, 0.9396], ["O", 0.5997, 0.1898, 0.3213], ["La", 0.1023, 0.8467, 0.2147], ["O", 0.6252, 0.6019, 0.0407], ["La", 0.7776, 0.6874, 0.8522], ["O", 0.3415, 0.555, 0.7591], ["O", 0.1852, 0.3194, 0.0674], ["O", 0.3795, 0.3566, 0.4546], ["O", 0.3802, 0.1336, 0.1703], ["La", 0.272, 0.4145, 0.8988], ["Mg", 0.5951, 0.7586, 0.0824], ["N", 0.6119, 0.7559, 0.7499], ["O", 0.1363, 0.6278, 0.6232], ["N", 0.4709, 0.5739, 0.5028], ["O", 0.6883, 0.1894, 0.8497], ["La", 0.8016, 0.2295, 0.2409], ["La", 0.9957, 0.5523, 0.3228], ["O", 0.8752, 0.614, 0.1718], ["La", 0.0364, 0.1968, 0.7517], ["O", 0.8874, 0.0519, 0.8482], ["La", 0.4622, 0.7348, 0.3968], ["O", 0.4451, 0.5865, 0.2408], ["N", 0.6317, 0.8499, 0.2275], ["La", 0.5393, 0.456, 0.3646], ["O", 0.2309, 0.9636, 0.0846], ["La", 0.2854, 0.4901, 0.5628], ["O", 0.5282, 0.3787, 0.9671], ["O", 0.3657, 0.8194, 0.5636], ["La", 0.545, 0.2312, 0.0949], ["O", 0.3643, 0.9308, 0.7869], ["O", 0.9412, 0.1554, 0.5656], ["La", 0.7754, 0.7317, 0.3106], ["O", 0.7156, 0.5642, 0.3846], ["N", 0.1028, 0.4921, 0.9016], ["La", 0.9951, 0.4926, 0.7445], ["N", 0.9173, 0.3063, 0.8588], ["La", 0.2504, 0.7352, 0.7322], ["O", 0.7096, 0.8395, 0.9688], ["N", 0.4475, 0.8162, 0.0081], ["O", 0.9638, 0.8652, 0.0781], ["La", 0.4144, 0.9445, 0.1798], ["La", 0.9411, 0.995, 0.4473], ["O", 0.205, 0.2408, 0.3126], ["O", 0.3618, 0.5267, 0.0199], ["O", 0.108, 0.0068, 0.3223], ["La", 0.2601, 0.4191, 0.2281], ["Mg", 0.5015, 0.4887, 0.0953], ["O", 0.9504, 0.1843, 0.0945], ["La", 0.9813, 0.7564, 0.6111], ["Mg", 0.687, 0.8562, 0.6162], ["La", 0.0211, 0.9169, 0.8801], ["N", 0.128, 0.5909, 0.178], ["La", 0.5008, 0.605, 0.8553], ["O", 0.4557, 0.3645, 0.2076], ["Mg", 0.7638, 0.5284, 0.0929], ["O", 0.3158, 0.0666, 0.5719], ["N", 0.2954, 0.8123, 0.286], ["La", 0.2445, 0.9243, 0.461], ["La", 0.6599, 0.6054, 0.5831], ["Mg", 0.4401, 0.9609, 0.6203], ["O", 0.6594, 0.7819, 0.4747], ["La", 0.5637, 0.9073, 0.855], ["O", 0.9476, 0.3576, 0.3119], ["La", 0.0264, 0.6485, 0.0034], ["La", 0.0672, 0.2929, 0.4501], ["Mg", 0.8313, 0.1676, 0.9529], ["O", 0.1522, 0.4614, 0.404], ["La", 0.7631, 0.0987, 0.6948], ["O", 0.9636, 0.7944, 0.3809], ["O", 0.8549, 0.5276, 0.9394], ["O", 0.8147, 0.0376, 0.3144], ["O", 0.8475, 0.9105, 0.6086], ["O", 0.1491, 0.0768, 0.8404], ["La", 0.9846, 0.3712, 0.0355], ["O", 0.1156, 0.356, 0.6455], ["O", 0.647, 0.5166, 0.7668], ["O", 0.1379, 0.8928, 0.6594], ["La", 0.31, 0.6801, 0.1226], ["La", 0.7118, 0.3778, 0.8783], ["La", 0.6261, 0.9977, 0.395], ["O", 0.7433, 0.3664, 0.1064], ["Mg", 0.2411, 0.0137, 0.7196], ["O", 0.8554, 0.6125, 0.6419], ["O", 0.4341, 0.9892, 0.3785], ["La", 0.3915, 0.1872, 0.381]]}, "run_times": ["r²SCAN and HSE06 on the channel's crystal in our DFT code (4 atoms): 11 s on 16 vCPUs (Intel Xeon).", "melt, quench and vibrations of the glass with PET-MAD, 6 runs (91 atoms): 867 to 961 s each on 4 vCPUs (Intel Xeon).", "r²SCAN relaxation of the glass in our DFT code, 6 runs (91 atoms): 264 to 582 s each on 16 vCPUs (Intel Xeon).", "levels of the glass in our DFT code, once with HSE06 and twice with dielectric-dependent PBE0, 6 runs (91 atoms): 442 to 531 s each on 16 vCPUs (Intel Xeon).", "melt and quench of the insulator on the channel with PET-MAD, 10 runs (278 atoms): 821 to 1,419 s each on 16 vCPUs (AMD EPYC, Intel Xeon).", "r²SCAN relaxation of the stack in our DFT code, 10 runs (368 atoms): 492 to 2,160 s each on 16 vCPUs (Intel Xeon)."]}